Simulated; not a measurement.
{"formula": "Zr0.5Ti0.5Si", "space_group": "Pnma", "property": "random alloy", "of": {"alloy": "Zr1-xTixSi", "x": 0.5}, "method": {"name": "r²SCAN on a special quasirandom cell of 64 atoms, at 0 K and without the entropy of mixing", "program": "The DFT code, and icet 4.0 for the arrangement", "known_error": "We have no test on such alloys, and in our tests on eight alloys of two metals, the mixing energy missed the measured or fitted one by 17 meV per atom on average, and by 48 in Cu–Au."}, "notes": ["Neither end member was found to have moments, and the cell was calculated without spin.", "The distances are means over each shared site's 7 nearest atoms.", "The formation energy is relative to ω-Ti (lower in r²SCAN than its usual form), ω-Zr (lower in r²SCAN than its usual form) and diamond Si."], "values": {"mixing_energy_meV_per_atom": 36.7, "interaction_parameter_eV_per_shared_site": 0.294, "formation_energy_eV_per_atom": -0.851, "density_g_per_cm3": 4.98, "volume_Å3_per_atom": 16.29, "volume_above_vegards_law_percent": 0.8, "mean_nearest_neighbour_distances_Å": {"Zr–Si": 2.74, "Ti–Si": 2.68}}, "structure": {"cell": {"a": 6.785, "b": 3.715, "c": 5.169}, "sites": [[{"Zr": 0.5, "Ti": 0.5}, "4c", 0.1758, 0.25, 0.1265], ["Si", "4c", 0.0434, 0.25, 0.6408]], "relaxed_in": "r²SCAN", "starting_structure": "one between the relaxed ZrSi and TiSi, both begun in the structure of ZrSi, which is a calculated one from the Materials Project"}, "ground_state": {"method": "r²SCAN", "program": "dft", "energy_above_hull_meV_per_atom": 37}, "notes_on_the_results": {"notes": ["The mixing energy takes the end members on the cell's own k-points, and would be 36.7 meV per atom with them on their usual meshes. In our tests on small cells of metals, the k-points left errors of up to 4 meV per atom in the mixing energy.", "The structure is the supercell's average, in ZrSi's symmetry, and the atoms lie up to 0.13 Å from its sites. A learned potential took the relaxation's first steps, and DFT finished it.", "Another structure of this formula, one from OQMD in space group Pmn2_1, lies 16 meV per atom below the crystal. That structure has a formation energy of −0.868 eV per atom and 16.2 Å³ per atom, and is listed with 8 atoms in its primitive cell. On its own mesh of k-points, that structure's gap is zero in r²SCAN."]}, "run_times": {"this_property": ["r²SCAN single point, 5 runs (8 atoms): from 4 s (224 k-points, light settings) to 8 s (630 k-points) on 4 vCPUs (AMD EPYC), summing to 30 s.", "r²SCAN relaxation (8 atoms, 280 k-points, 5 steps): 5 s on 16 vCPUs (AMD EPYC).", "r²SCAN single point with band energies, 2 runs (8 atoms, 320 k-points): 6 s (bands at 282 k-points) and 7 s (bands at 852 k-points) on 16 vCPUs (AMD EPYC).", "r²SCAN single point with band energies, 2 runs (8 atoms, 320 k-points): 5 s (bands at 20 k-points) and 6 s (bands at 30 k-points) on 4 vCPUs (AMD EPYC).", "The learned potential PET-MAD, first guess at the structure, which DFT may not use (8 atoms): 12 s on 4 vCPUs (Intel Xeon).", "r²SCAN single point, 7 runs (8 atoms): from 9 s (280 k-points, light settings) to 86 s (960 k-points) on 4 vCPUs (Intel Xeon), summing to 4.0 min.", "r²SCAN single point (64 atoms, 120 k-points): 4.1 min on 16 vCPUs (Intel Xeon).", "r²SCAN relaxation, 3 runs: from 11 s (8 atoms, 700 k-points, 4 steps) to 2.7 min (64 atoms, 48 k-points, 4 steps) on 16 vCPUs (Intel Xeon), summing to 3.2 min.", "r²SCAN single point with band energies, 2 runs (8 atoms, 360 k-points): 7 s (bands at 320 k-points) and 9 s (bands at 970 k-points) on 16 vCPUs (Intel Xeon).", "r²SCAN single point with band energies, 2 runs (8 atoms, 360 k-points): 13 s (bands at 40 k-points) and 19 s (bands at 52 k-points) on 4 vCPUs (Intel Xeon).", "The learned potential PET-MAD, relaxations of the shaken end members, with the choice of their supercell, 2 runs: 34 s (64 atoms) and 44 s (96 atoms) on 4 vCPUs (AMD EPYC).", "HSE06 single point with band energies, 2 runs (8 atoms, bands at 8 k-points): 17 s (128 k-points) and 23 s (108 k-points) on 16 vCPUs (Intel Xeon).", "icet and the learned potential PET-MAD, search for a special quasirandom structure, and its relaxation to start DFT from (64 atoms): 33 s on 4 vCPUs (AMD EPYC).", "Together these used 2.8 vCPU-hours.", "Its runs, timed or not, include those on its pure end members."]}}